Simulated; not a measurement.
{"formula": "Sr3SnAs4", "space_group": "Pnma", "property": "point defect", "of": {"defect": "S on As's site", "site": ["As", "4c", 0.1849, 0.25, 0.7879]}, "method": {"name": "HSE06 supercell at one k-point, with the atoms held where r²SCAN+rVV10 left them after a search in PBEsol, and corrected for its size", "program": "VASP 6.6.1, with our DFT code for the band gap and the permittivities, and pydefect 0.10.1 for the correction"}, "notes": ["Only the nearest neighbours are listed, so longer bonds may be left out.", "A shallow level's depth isn't the hybrid's own, since the model takes its mass and permittivity from the study in r²SCAN."], "caution": "Some of these results are doubtful; see the notes after them.", "structure": {"cell": {"a": 8.546, "b": 10.811, "c": 9.982}, "sites": [["Sr", "4c", 0.156, 0.25, 0.0903], ["Sr", "8d", 0.0514, 0.5536, 0.3102], ["Sn", "4c", 0.265, 0.25, 0.5425], ["As", "4c", 0.0205, 0.25, 0.3897], ["As", "4c", 0.1849, 0.25, 0.7879], ["As", "8d", 0.1304, 0.5327, 0.9603]], "relaxed_in": "r²SCAN+rVV10", "starting_structure": "a calculated one from the Alexandria database"}, "values": {"host_band_gap_eV": 1.15, "stable_charges": [1, 0], "further_charges_may_be_stable": true, "transition_levels": [{"charges": "+1/0", "above_valence_band_eV": 1.14, "below_conduction_band_eV": 0.01, "kind": "shallow donor"}]}, "ground_state": {"method": "r²SCAN+rVV10", "program": "our DFT code", "energy_above_hull_meV_per_atom": 83, "magnetic_order": "none"}, "notes_on_the_results": {"notes": ["Charges from +1 to −1 were calculated, in a supercell of 64 atoms whose images lie 13.1 Å apart. There, at one mean-value k-point, away from Γ, VASP relaxed twelve defect structures with PBEsol, and then, with r²SCAN+rVV10, the best at each charge that the defect held. A relaxation stops, often at its first step in the second functional, once it is predicted to gain under 4 meV more in the first or 8 meV in the second, and that gain is counted. One that runs out of steps may have up to 50 meV left. The size correction (after Kumagai and Oba) uses a static permittivity of 19 to 29 by axis. Of three sites it is on the one that is lowest at a charge of +1, by 0.40 and 1.17 eV in PBEsol. Its other charges were started only there, and on another site its levels may differ.", "VASP then ran HSE06 on two of the defect's structures and on the perfect cell, with the atoms held. Those are the states that were stable in r²SCAN or might become so, and the hybrid hasn't tested any other charge. The valence-band top is the perfect cell's highest level, moved by r²SCAN's step from its k-point to the true top, and the gap of 1.1 eV is HSE06's by our DFT code. These values leave out spin–orbit coupling, which hardly changes the ground state's gap.", "As the Fermi level rises through the gap, the defect's charge goes from +1 to 0. (+1/0) is shallow: no deeper state of its electron was found, and a hydrogen-like model with a calculated band mass of 0.4 free-electron masses binds it by roughly 0.011 eV. No negative state was found to be stable in the gap (but no starting structure put a second electron into the first one's distortion).", "Counting from the valence-band top, the study from r²SCAN+rVV10's energies, in the same gap, has (+1/0) at 1.08 eV. That study's energy at a charge of 0 isn't plain r²SCAN's, whose self-interaction tends to spread a carrier. The trapped electron's energy is taken from its orbital, as calculated in the same structure without that carrier. Not all of that study's levels are settled.", "At a charge of +1, it has 1 Sn at 2.56 Å and 5 Sr at 3.03 to 3.09 Å, where As had 1 Sn at 2.54 Å and 5 Sr at 3.03 to 3.10 Å.", "At a charge of −1 the extra electrons spread widely from each of the search's usual starting structures that settled in PBEsol, whose conduction band lies too low. So four distorted starting structures were relaxed again at a k-point where that band lies 0.17 eV higher. The lowest structure that kept those electrons localised wasn't the best at that charge back at the usual k-point. A DX centre isn't ruled out.", "The remaining notes are on the crystal's structure and ground state.", "At its size, the gap in r²SCAN+rVV10 is typically 20 to 40% too narrow, by our tests, and can be under half the real one."], "on_the_method": {"known_error": "Twenty donors' levels were 0.13 eV from measured ones on average, but the eight deeper than 0.1 eV were 0.3 off and the worst 1.2."}}, "run_times": {"this_property": ["Our DFT code, r²SCAN single point, 2 runs (32 atoms): 9 s (54 k-points) and 12 s (3×3×3 k-mesh) on 16 vCPUs (AMD EPYC).", "Our DFT code, r²SCAN single point with band energies, 4 runs (32 atoms, 36 k-points): from 17 s (bands at 4 k-points) to 43 s (bands at 22 k-points) on 16 vCPUs, summing to 2.0 min.", "Our DFT code, HSE06 single point with band energies (32 atoms, 8 k-points, bands at 5 k-points): 3.9 min on 32 vCPUs (AMD EPYC).", "Our DFT code, r²SCAN DFPT Γ-point phonons, permittivity and Born charges with their ground state (32 atoms, 36 k-points, 288-point k-mesh for the density and further k-points of its own for the field's response): 19 min on 32 vCPUs (Intel Xeon).", "pydefect, finite-size charge corrections, 20 runs: 1 to 4 s each on 4 vCPUs, summing to 48 s.", "Its runs, timed or not, include those on the perfect crystal, and the semilocal search for the defect's structures."]}}